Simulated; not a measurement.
{"title": "First ligand exchange, on hydroxylated monoclinic HfO₂(-111), with 2.3 terminal OH and 2.3 bridging OH per nm²: AlEt₃ monomer binds at O–H and loses Et as C₂H₆", "sort": "first ligand exchange", "process": "Steps of this sort occur in a precursor's half-cycle of atomic layer deposition. These molecules and this surface are one of many combinations that were calculated for comparison, and need not be a working process.", "equation": "O–H* + AlEt₃ → O–AlEt₂* + C₂H₆", "notation": "A star marks what is bound to the surface. Et is ethyl. AlEt₃ arrives as a monomer. Such compounds can form dimers or chains, and the energies leave out what it takes to part those.", "surface": "hydroxylated monoclinic HfO₂(-111), with 2.3 terminal OH and 2.3 bridging OH per nm²", "molecules": ["AlEt₃, triethylaluminium", "C₂H₆, ethane"], "series": [{"series": "on several surfaces: AlEt₃ monomer binds at X–H and loses Et as C₂H₆", "what_changes": "the surface", "here": "hydroxylated monoclinic HfO₂(-111), with 2.3 terminal OH and 2.3 bridging OH per nm²"}, {"series": "on hydroxylated monoclinic HfO₂(-111), with 2.3 terminal OH and 2.3 bridging OH per nm²: MEt₃ binds at O–H and loses Et as C₂H₆", "what_changes": "the central atom M", "here": "Al (monomer)"}, {"series": "on hydroxylated monoclinic HfO₂(-111), with 2.3 terminal OH and 2.3 bridging OH per nm²: AlL₃ binds at O–H and loses L as HL", "what_changes": "the ligand L", "here": "Et (monomer)"}], "method": {"slab": "The slab was cut from the bulk crystal, with 3 trilayers, of which the lowest is held. Water was split on it, at places that were sought with the learned potential PET-MAD and ranked in r²SCAN+rVV10. Its back has the same ending, which is held too. The cell has r²SCAN+rVV10's own lattice constants. A terminal OH can lean over to bridge two Hf at almost no change of energy, so an adsorbate can move it. On the like face of ZrO₂ every OH is bridging. For this record DFT relaxed all but the 45 held atoms of the slab's 126 (Hf₃₆H₁₂O₇₈), in a periodic cell of 11.87 by 12.09 Å at 114° (1.31 nm²) that is 30 Å high.", "dft": "Plane-wave PAW DFT in our DFT code, with a cutoff of 540 eV (around which the plane waves fade out), the Γ point alone, Gaussian smearing of 0.01 eV and a dipole correction. Each gas is one molecule in a box, at the same cutoff. Structures were converged on r²SCAN+rVV10's own forces, to 0.03 eV/Å unless a doubt says otherwise, by our optimiser, in which a learned potential only chooses the next point. Each energy is then a single point with a search for lower electronic states, magnetic ones included. The values in HSE06-D3(BJ), rev-vdW-DF2, RPBE and ωB97M-V are such single points on r²SCAN+rVV10's structures, and not those methods' own minima or saddles. RPBE has no dispersion term, so can put a state that dispersion binds, as it does a large adsorbed molecule, far too high.", "search": "Paths were searched with the potential PET-MAD (PET-MAD-S 1.6, learned from r²SCAN without spin), with D3(BJ) added. From 26 choices of reacting atoms it relaxed 224 poses with the bonds half made, tried to climb from 32 of them to saddles, and drove the bonds from 20 other starts, and found 37 paths, repeats included. The choices were of these sorts: at an OH bonded to one Hf, with that group's own hydrogen; at an OH bonded to two Hf, with that group's own hydrogen; at an OH bonded to two Hf, with the proton of a neighbour, an OH bonded to one Hf; at an OH bonded to one Hf, with the proton of a neighbour, an OH bonded to two Hf; at an O atom bonded to three Hf, with the proton of a neighbour, an OH bonded to two Hf; at an O atom bonded to three Hf, with the proton of a neighbour, an OH bonded to one Hf; at an OH bonded to one Hf, with that group's own hydrogen, from a start that also touches an O atom bonded to three Hf; at an OH bonded to two Hf, with that group's own hydrogen, from a start that also touches an OH bonded to one Hf; and 2 more. A second learned potential made 192 further searches for saddles and relaxed 200 poses of the adsorbed gas. The path that is given began as the second potential's proposal. 9 of the lowest paths were then tried in DFT. The record gives one that runs downhill from the gas if there is one, and otherwise the lowest, preferring those without side reactions. Each saddle has a negative curvature in DFT, and was followed down on both sides. A lower path, or another reaction altogether, may exist. Any barrier between the gas and the path's start wasn't searched for in DFT.", "zero_point_terms": "They are harmonic, from the vibrations of 14 atoms at and around the reacting bonds, with all the others held. Each is for r²SCAN+rVV10's own states, and needn't suit a method whose value is between others. None is given for a value whose free molecule isn't wholly among those atoms.", "warnings": "The optimiser's points go through the program's interface for dynamics, which can warn of a trajectory's energy whenever the search jumps to an unrelated structure. A real change of electronic state at a given structure shows against its single point, and is then listed as a doubt."}, "known_errors": ["This sort of step missed our check against measurements. Against 4 measured apparent activation energies, of silanes with silica's OH and of water with Al–CH₃, with zero-point terms added, r²SCAN+rVV10 was off by 0.27 eV on average (31% of their mean size), and too low in 2. On the same structures the error was 0.26 eV (30%) in HSE06-D3(BJ), 0.28 eV (33%) in rev-vdW-DF2, 0.48 eV (56%) in RPBE. Of 5 differences over 0.3 eV between those cases, r²SCAN+rVV10 had the right sign in 3, and was off by 0.45 eV (55%) on average. One reference was measured in supercritical CO₂, and one is our slope through two measured rates. No barrier of a metal precursor, or on a nitride, was checked. As a rough test of energies, one molecule's ligand exchanges in r²SCAN+rVV10 released this share of a whole cycle's measured heat, which includes the film's condensation: 72% for Al₂O₃.", "In 97 random steps of this kind, searched with one potential, a second search with twice the tries found a path more than 0.1 eV lower, or one with no barrier, in 16, where barriers averaged 0.9 eV. Three slower ones hadn't ended, and neither search can find a mechanism that wasn't among its routes.", "On our structures, mostly of non-metals, VASP's single points repeated 133 of r²SCAN+rVV10's barriers to 0.008 eV on average (1% of their mean size), and 159 reaction energies to 0.012 eV (1%). A finer k-mesh moved such values by under 0.01 eV on average (under 1%), and by 0.17 eV at most.", "Energies are electronic ones, extrapolated to no smearing, with no zero-point, thermal or entropy terms and no spin–orbit coupling. They hold for this slab and coverage, and the slab's size wasn't varied for this case."], "doubts": ["Some of these results are doubtful; see the notes after them."], "reacting_bonds": {"site_and_mechanism": "at an OH bonded to two Hf, with the proton of a neighbour, an OH bonded to one Hf", "bonds_to_form": ["H124–C136", "Al127–O115"], "bonds_to_break": ["O121–H124", "Al127–C136"]}, "outcome": "One saddle was found on the path.", "values": [{"quantity": "barrier", "definition": "The energy of the saddle less that of the adsorbed complex. The path itself starts 0.31 eV above the latter, and no barrier between those two was calculated.", "eV": {"r²SCAN+rVV10": 0.46, "HSE06-D3(BJ)": 0.51, "rev-vdW-DF2": 0.4, "RPBE": 0.42, "ωB97M-V": 0.61}, "agreement": "The slab's 4 methods with dispersion span 0.21 eV, or 46% of r²SCAN+rVV10's value.", "zero_point_term_to_add_eV": {"r²SCAN+rVV10": -0.09}}, {"quantity": "saddle's energy from the gas", "definition": "The energy of the saddle less that of the reactants apart. It's negative where the saddle lies below the gas's level.", "eV": {"r²SCAN+rVV10": -1.68, "HSE06-D3(BJ)": -1.76, "rev-vdW-DF2": -1.35, "RPBE": 0.19, "ωB97M-V": -1.56}, "agreement": "The slab's 4 methods with dispersion agree on the sign, and span 0.41 eV, or 24% of r²SCAN+rVV10's value. RPBE, without dispersion, has the opposite sign to r²SCAN+rVV10."}, {"quantity": "reverse barrier", "definition": "The energy of the saddle less that of the path's end.", "eV": {"r²SCAN+rVV10": 0.92, "HSE06-D3(BJ)": 0.91, "rev-vdW-DF2": 0.97, "RPBE": 1.18, "ωB97M-V": 1.11}, "agreement": "The slab's 4 methods with dispersion span 0.20 eV, or 22% of r²SCAN+rVV10's value.", "zero_point_term_to_add_eV": {"r²SCAN+rVV10": -0.14}}, {"quantity": "adsorption energy", "definition": "The energy of the adsorbed complex less that of the reactants apart. It's negative where the gas binds, before it reacts. Only places near the reacting sites were searched.", "eV": {"r²SCAN+rVV10": -2.15, "HSE06-D3(BJ)": -2.26, "rev-vdW-DF2": -1.75, "RPBE": -0.23, "ωB97M-V": -2.17}, "agreement": "The slab's 4 methods with dispersion agree on the sign, and span 0.51 eV, or 24% of r²SCAN+rVV10's value. RPBE, without dispersion, has the same sign as r²SCAN+rVV10."}, {"quantity": "reaction energy", "definition": "The energy of the products apart less that of the reactants apart. It's negative where the step releases energy. The surface after was relaxed from this path's end, and may not be in its lowest form.", "eV": {"r²SCAN+rVV10": -3.22, "HSE06-D3(BJ)": -3.27, "rev-vdW-DF2": -2.81, "RPBE": -1.61, "ωB97M-V": -3.18}, "agreement": "The slab's 4 methods with dispersion agree on the sign, and span 0.46 eV, or 14% of r²SCAN+rVV10's value. RPBE, without dispersion, has the same sign as r²SCAN+rVV10."}, {"quantity": "reaction energy to the lowest product found", "definition": "The same equation's energy, to the lowest product of a separate search over sites and conformers, which a learned potential proposed and DFT relaxed. No path to that product was calculated. This case's series take this value. Its route or site, before it relaxed: at an OH bonded to two Hf, with that group's own hydrogen, from a start that also touches an OH bonded to one Hf. In it O116 is bonded to Al127, Hf91 and Hf107; O122 is bonded to H125, Al127 and Hf98; Al127 is bonded to O116, O122, C143 and C129.", "eV": {"r²SCAN+rVV10": -3.66, "HSE06-D3(BJ)": -3.7, "rev-vdW-DF2": -3.29, "RPBE": -2.3, "ωB97M-V": -3.65}, "agreement": "The slab's 4 methods with dispersion agree on the sign, and span 0.41 eV, or 11% of r²SCAN+rVV10's value. RPBE, without dispersion, has the same sign as r²SCAN+rVV10."}, {"quantity": "reaction energy before anything leaves", "definition": "The energy of the path's end less that of the reactants apart.", "eV": {"r²SCAN+rVV10": -2.6, "HSE06-D3(BJ)": -2.66, "rev-vdW-DF2": -2.32, "RPBE": -0.99, "ωB97M-V": -2.66}, "agreement": "The slab's 4 methods with dispersion agree on the sign, and span 0.34 eV, or 13% of r²SCAN+rVV10's value. RPBE, without dispersion, has the same sign as r²SCAN+rVV10."}, {"quantity": "desorption energy of what leaves", "definition": "The energy of the products apart less that of the path's end. It includes the surface's relaxation afterwards, and no barrier to it was searched for.", "eV": {"r²SCAN+rVV10": -0.62, "HSE06-D3(BJ)": -0.61, "rev-vdW-DF2": -0.49, "RPBE": -0.62, "ωB97M-V": -0.52}, "agreement": "The slab's 4 methods with dispersion agree on the sign, and span 0.13 eV, or 21% of r²SCAN+rVV10's value. RPBE, without dispersion, has the same sign as r²SCAN+rVV10."}], "rate_constants": {"about": "log₁₀ of rates in s⁻¹ over one saddle at one site, by harmonic transition-state theory. Each takes its method's energies, and r²SCAN+rVV10's quantum vibrations of the atoms that the zero-point terms cover, with those under 50 cm⁻¹ raised to that. The spread is that of the methods with dispersion. It isn't the whole error, since tunnelling, other paths, anharmonic motion and the other atoms' entropy are left out. None is given where a barrier is too low for the theory, or from a molecule that the method binds by under 3kT. They haven't been checked against measurements, and aren't rates of growth or etching.", "tables": [{"of": "From the adsorbed complex over the saddle. The molecule can desorb instead, so this doesn't rank gases by how readily they react.", "rates": [{"celsius": 100, "log10_per_second": {"r²SCAN+rVV10": 7.5, "HSE06-D3(BJ)": 6.8, "rev-vdW-DF2": 8.3, "RPBE": 8.1, "ωB97M-V": 5.4}, "spread_in_decades": 2.9}, {"celsius": 200, "log10_per_second": {"r²SCAN+rVV10": 8.5, "HSE06-D3(BJ)": 8.1, "rev-vdW-DF2": 9.2, "RPBE": 9.0, "ωB97M-V": 6.9}, "spread_in_decades": 2.3}, {"celsius": 300, "log10_per_second": {"r²SCAN+rVV10": 9.2, "HSE06-D3(BJ)": 8.8, "rev-vdW-DF2": 9.8, "RPBE": 9.6, "ωB97M-V": 7.9}, "spread_in_decades": 1.9}, {"celsius": 400, "log10_per_second": {"r²SCAN+rVV10": 9.7, "HSE06-D3(BJ)": 9.4, "rev-vdW-DF2": 10.2, "RPBE": 10.1, "ωB97M-V": 8.6}, "spread_in_decades": 1.6}]}]}, "states": {"about": "All of these are r²SCAN+rVV10's, unless a key names another method. An atom's number is its place in the cell, and a bonded neighbour is any atom within about 1.3 times the sum of the covalent radii, which at a saddle can be a mere contact. Energies count from the surface before the step, with any arriving gas far away. An imaginary wavenumber is from DFT's curvature along a direction that the optimiser's model gave, so its size is a lower limit. Stiff vibrations are the harmonic ones above 1300 cm⁻¹, of the atoms around the reacting bonds alone. A slab's gap and edges are those of the whole thin slab at its k-points, surface states and underside included, so they aren't the material's own. Where a molecule has no bound empty level, its LUMO is a state of its box. The dipole is the whole cell's, and is positive where its positive end is on top.", "in_order": [{"state": "the surface before the step", "is": "a minimum", "lengths_Å": {"O121–H124": 0.96}, "stiff_vibrations_per_cm": [3172, 3842], "bonded_neighbours_Å": {"O115": "H118 0.99, Hf108 2.12, Hf92 2.17", "O121": "H124 0.96, Hf97 2.03", "H124": "O121 0.96"}, "bader_charges_e": {"O115": -1.32, "O121": -1.25, "H124": 0.57}, "gap_eV": {"r²SCAN+rVV10": 4.86, "HSE06-D3(BJ)": 5.98}, "band_edges_from_the_vacuum_eV": {"r²SCAN+rVV10": {"highest_filled": -7.01, "lowest_empty": -2.15}, "HSE06-D3(BJ)": {"highest_filled": -7.74, "lowest_empty": -1.76}}, "dipole_e_Å": 0.01}, {"state": "the arriving gas", "is": "a molecule of AlC₆H₁₅", "lengths_Å": {"Al127–C136": 1.96}, "stiff_vibrations_per_cm": [1432, 2978, 3007], "bonded_neighbours_Å": {"Al127": "C136 1.96, C143 1.96, C129 1.96", "C136": "H140 1.10, H141 1.10, C135 1.53, Al127 1.96"}, "bader_charges_e": {"Al127": 2.32, "C136": -0.7}, "homo_lumo_gap_eV": {"r²SCAN+rVV10": 5.07, "HSE06-D3(BJ)": 5.74}}, {"state": "the adsorbed complex", "is": "a minimum off the path, the lowest that was found with the gas whole, which may lie at another site", "energy_eV": -2.15, "lengths_Å": {"Al127–C136": 1.99, "Al127–O122": 1.89, "H134–Hf102": 2.38}, "stiff_vibrations_per_cm": [1444, 2985, 3019, 3214, 3834], "bonded_neighbours_Å": {"Hf102": "O81 2.02, O104 2.12, O114 2.12, O96 2.15, O110 2.15, O90 2.25, C129 2.86", "O122": "H125 0.97, Al127 1.89, Hf98 2.15", "Al127": "O122 1.89, C136 1.99, C143 2.00, C129 2.01", "H134": "C129 1.11", "C136": "H141 1.10, H140 1.10, C135 1.54, Al127 1.99"}, "bader_charges_e": {"Hf102": 2.71, "O122": -1.39, "Al127": 2.41, "H134": -0.09, "C136": -0.63, "sum over the atoms from the gas": 0.06}, "gap_eV": {"r²SCAN+rVV10": 3.26, "HSE06-D3(BJ)": 4.23}, "dipole_e_Å": -0.22, "other_bonds_since_the_reactants": "Hf102–C129 and O122–Al127 formed"}, {"state": "the path's start", "is": "a minimum", "energy_eV": -1.84, "lengths_Å": {"H124–C136": 2.27, "Al127–O115": 1.83, "O121–H124": 0.97, "Al127–C136": 2.02}, "other_bonds_since_the_reactants": "H118–O121 formed, and O115–H118 parted"}, {"state": "the saddle", "is": "a saddle", "energy_eV": -1.68, "lengths_Å": {"H124–C136": 1.46, "Al127–O115": 1.79, "O121–H124": 1.19, "Al127–C136": 2.13}, "angles_deg": {"O121–H124–C136": 164, "Al127–C136–H124": 73, "C136–Al127–O115": 113}, "imaginary_wavenumber_per_cm": 853, "stiff_vibrations_per_cm": [1331, 1436, 1599, 2980, 3008, 3789], "bonded_neighbours_Å": {"O115": "Al127 1.79, Hf92 2.08, Hf108 2.09", "O121": "H118 0.96, H124 1.19, Hf97 2.14", "H124": "O121 1.19", "Al127": "O115 1.79, C129 1.98, C143 2.01, C136 2.13", "C136": "H140 1.10, H141 1.10, C135 1.53, Al127 2.13"}, "bader_charges_e": {"O115": -1.48, "O121": -1.22, "H124": 0.49, "Al127": 2.43, "C136": -0.64}, "gap_eV": {"r²SCAN+rVV10": 3.56, "HSE06-D3(BJ)": 4.53}, "dipole_e_Å": 0.03, "other_bonds_since_the_reactants": "H118–O121 formed, and O115–H118 parted"}, {"state": "the path's end", "is": "a minimum", "energy_eV": -2.6, "lengths_Å": {"H124–C136": 1.1, "Al127–O115": 1.73, "O121–H124": 3.13, "Al127–C136": 2.73}, "stiff_vibrations_per_cm": [1379, 1505, 1526, 2956, 3020, 3062, 3778], "bonded_neighbours_Å": {"O115": "Al127 1.73, Hf92 2.12, Hf108 2.13", "O121": "H118 0.96, Hf97 2.20, Hf107 2.31", "H124": "C136 1.10", "Al127": "O115 1.73, C129 1.95, C143 1.97", "C136": "H140 1.09, H141 1.10, H124 1.10, C135 1.52"}, "bader_charges_e": {"O115": -1.52, "O121": -1.27, "H124": -0.04, "Al127": 2.4, "C136": -0.04}, "gap_eV": {"r²SCAN+rVV10": 4.37, "HSE06-D3(BJ)": 5.36}, "dipole_e_Å": 0.44, "other_bonds_since_the_reactants": "Hf107–O121 and H118–O121 formed, and O115–H118 parted"}, {"state": "the surface after the step", "is": "a minimum", "lengths_Å": {"Al127–O115": 1.79}, "stiff_vibrations_per_cm": [3783], "bonded_neighbours_Å": {"O115": "Al127 1.79, Hf92 2.06, Hf108 2.16", "O121": "H118 0.96, Hf97 2.18, Hf107 2.29", "Al127": "O115 1.79, O110 1.84, C129 1.95, C143 2.05"}, "bader_charges_e": {"O115": -1.47, "O121": -1.26, "Al127": 2.46}, "gap_eV": {"r²SCAN+rVV10": 4.33, "HSE06-D3(BJ)": 5.31}, "band_edges_from_the_vacuum_eV": {"r²SCAN+rVV10": {"highest_filled": -6.21, "lowest_empty": -1.88}, "HSE06-D3(BJ)": {"highest_filled": -6.8, "lowest_empty": -1.49}}, "dipole_e_Å": 0.2, "other_bonds_since_the_reactants": "Hf107–O121, Hf108–C143, O110–Al127 and H118–O121 formed, and O115–H118 parted"}, {"state": "the leaving gas", "is": "a molecule of C₂H₆", "lengths_Å": {"H124–C136": 1.09}, "stiff_vibrations_per_cm": [1407, 1502, 1503, 3035, 3094, 3094], "bonded_neighbours_Å": {"H124": "C136 1.09", "C136": "H124 1.09, H141 1.09, H140 1.09, C135 1.52"}, "bader_charges_e": {"H124": -0.02, "C136": 0.06}, "homo_lumo_gap_eV": {"r²SCAN+rVV10": 8.37, "HSE06-D3(BJ)": 8.77}}]}, "structures": {"about": "Positions in Å of the reacting groups and the atoms that hold them, with the vacuum along +z. The slab is periodic in its plane, so two bonded atoms may be printed a cell apart. The minima and saddles are r²SCAN+rVV10's.", "the path's start": "Hf92 7.71 5.37 14.53; Hf97 8.28 9.32 14.70; Hf107 11.28 10.83 15.05; Hf108 5.04 7.15 15.10; O115 6.69 6.30 16.06; H118 7.26 8.94 17.30; O121 8.10 9.26 16.94; H124 8.78 8.70 17.36; Al127 6.94 6.26 17.87; C128 5.24 3.70 18.12; C129 6.58 4.38 18.43; H130 5.31 2.61 18.05; H131 4.48 3.92 18.88; H132 4.81 4.08 17.18; H133 7.37 3.83 17.89; H134 6.82 4.22 19.48; C135 8.94 7.46 19.74; C136 8.84 6.69 18.42; H137 8.36 6.96 20.52; H138 9.96 7.57 20.11; H139 8.52 8.47 19.66; H140 9.49 7.16 17.66; H141 9.32 5.71 18.55; C142 4.16 7.19 18.27; C143 5.61 7.68 18.43; H144 3.40 7.97 18.41; H145 3.94 6.74 17.28; H146 3.95 6.38 18.97; H147 5.76 7.94 19.48; H148 5.66 8.66 17.91", "the saddle": "Hf92 7.72 5.37 14.52; Hf97 8.28 9.31 14.75; Hf107 11.28 10.82 15.05; Hf108 5.04 7.15 15.08; O115 6.70 6.34 16.05; H118 7.28 9.47 17.25; O121 8.13 9.20 16.89; H124 8.37 8.17 17.44; Al127 7.00 6.48 17.82; C128 5.60 3.91 18.39; C129 6.95 4.63 18.53; H130 5.69 2.82 18.48; H131 4.89 4.25 19.15; H132 5.14 4.13 17.42; H133 7.70 4.08 17.92; H134 7.31 4.54 19.56; C135 8.96 7.53 19.75; C136 8.98 7.12 18.27; H137 8.15 7.03 20.30; H138 9.89 7.28 20.26; H139 8.80 8.60 19.85; H140 9.85 7.58 17.79; H141 9.20 6.05 18.16; C142 4.18 7.25 18.39; C143 5.62 7.81 18.39; H144 3.41 8.02 18.52; H145 3.93 6.72 17.45; H146 4.06 6.50 19.17; H147 5.83 8.22 19.38; H148 5.62 8.70 17.72", "the path's end": "Hf92 7.75 5.37 14.51; Hf97 8.35 9.38 14.74; Hf107 11.16 10.83 15.20; Hf108 5.04 7.18 15.06; O115 6.67 6.27 16.10; H118 8.84 11.18 16.85; O121 9.27 10.42 16.45; H124 8.06 7.95 17.95; Al127 6.65 6.09 17.82; C128 5.78 3.52 18.62; C129 7.08 4.34 18.55; H130 5.97 2.47 18.87; H131 5.09 3.93 19.36; H132 5.26 3.51 17.65; H133 7.80 3.83 17.89; H134 7.55 4.38 19.54; C135 9.15 7.49 19.78; C136 8.98 7.44 18.27; H137 8.34 6.97 20.30; H138 10.09 7.03 20.09; H139 9.15 8.52 20.14; H140 9.78 7.98 17.75; H141 9.02 6.41 17.89; C142 3.97 7.13 18.58; C143 5.48 7.44 18.65; H144 3.36 7.92 19.03; H145 3.60 7.02 17.56; H146 3.73 6.20 19.10; H147 5.76 7.58 19.70; H148 5.66 8.41 18.17"}, "notes_on_the_results": {"doubts": ["The products apart lie below the path's end, so the surface or the molecule has rearranged, and the desorption energy is no plain binding energy.", "By the path's start, O115–H118 parted too. The equation doesn't show that, and the energies include it."]}, "run_times": ["search for the step's paths with the learned potential PET-MAD and D3(BJ) (148 atoms): 7,088 s on 16 vCPUs (AMD EPYC).", "first guesses at the step's saddles with the learned potential PET-MAD and D3(BJ) (148 atoms): 640 s on 16 vCPUs (AMD EPYC).", "searches for saddles and their ends with a learned potential, and not DFT, 3 runs (148 atoms): 41 to 338 s each on one shared H100.", "turning groups about their bonds, with no energies: 3 s on 4 vCPUs (AMD EPYC).", "relaxations with a learned potential, and not DFT, 2 runs (140 to 148 atoms): 43 to 46 s each on one shared H100.", "checks of the proposed structures with the learned potential PET-MAD and D3(BJ), 2 runs (148 atoms): 51 to 1,310 s each on 8 vCPUs (AMD EPYC).", "r²SCAN+rVV10 relaxation in our DFT code, with the learned potential PET-MAD choosing the steps, 10 runs (126 to 148 atoms): 46 to 793 s each on 16 vCPUs (AMD EPYC, Intel Xeon).", "r²SCAN+rVV10 single point in our DFT code, with a search for lower electronic states, 13 runs (126 to 148 atoms): 105 to 691 s each on 16 vCPUs (AMD EPYC, Intel Xeon, Intel Xeon 6975P-C).", "r²SCAN+rVV10 relaxation of a molecule in our DFT code, with the learned potential PET-MAD choosing the steps, 3 runs (8 to 22 atoms): 27 to 64 s each on 8 vCPUs (AMD EPYC, Intel Xeon).", "r²SCAN+rVV10 single point of a molecule in our DFT code, with a search for lower electronic states, 3 runs (8 to 22 atoms): 28 to 40 s each on 8 vCPUs (AMD EPYC, Intel Xeon).", "r²SCAN+rVV10 search for saddles and their ends in our DFT code, with the learned potential PET-MAD choosing the steps (148 atoms): 2,946 s on 16 vCPUs (AMD EPYC).", "search for the lowest product with the learned potential PET-MAD and D3(BJ) (148 atoms): 572 s on 16 vCPUs (Intel Xeon).", "rev-vdW-DF2 single point in our DFT code, with a search for lower electronic states, 2 runs (126 to 140 atoms): 72 to 83 s each on 16 vCPUs (AMD EPYC).", "RPBE single point in our DFT code, with a search for lower electronic states, 2 runs (126 to 140 atoms): 60 to 177 s each on 16 vCPUs (AMD EPYC, Intel Xeon).", "HSE06-D3(BJ) single point in our DFT code, with a search for lower electronic states (140 atoms): 922 s on 16 vCPUs (Intel Xeon).", "ωB97M-V single point in our DFT code, with a search for lower electronic states (140 atoms): 1,910 s on 16 vCPUs (AMD EPYC).", "rev-vdW-DF2 single point of a molecule in our DFT code, with a search for lower electronic states, 2 runs (8 to 22 atoms): 20 to 24 s each on 8 vCPUs (AMD EPYC).", "RPBE single point of a molecule in our DFT code, with a search for lower electronic states, 2 runs (8 to 22 atoms): 14 to 16 s each on 8 vCPUs (AMD EPYC).", "HSE06-D3(BJ) single point of a molecule in our DFT code, with a search for lower electronic states (22 atoms): 9 s on one H200.", "ωB97M-V single point of a molecule in our DFT code, with a search for lower electronic states (22 atoms): 15 s on one H200.", "HSE06-D3(BJ) single point of a molecule in our DFT code, with a search for lower electronic states (8 atoms): 25 s on 8 vCPUs (AMD EPYC).", "ωB97M-V single point of a molecule in our DFT code, with a search for lower electronic states (8 atoms): 59 s on 8 vCPUs (AMD EPYC).", "HSE06-D3(BJ) single point in our DFT code, with a search for lower electronic states (126 atoms): 18 s on one H200.", "ωB97M-V single point in our DFT code, with a search for lower electronic states (126 atoms): 56 s on one H200.", "rev-vdW-DF2 single points on 4 structures in our DFT code, with a search for lower electronic states (148 atoms): 275 s on 16 vCPUs (AMD EPYC).", "RPBE single points on 4 structures in our DFT code, with a search for lower electronic states (148 atoms): 220 s on 16 vCPUs (AMD EPYC).", "HSE06-D3(BJ) single points on 4 structures in our DFT code, with a search for lower electronic states (148 atoms): 4,732 s on 16 vCPUs (Intel Xeon).", "ωB97M-V single points on 4 structures in our DFT code, with a search for lower electronic states (148 atoms): 13,162 s on 16 vCPUs (Intel Xeon).", "r²SCAN+rVV10 force constants by finite differences in our DFT code, 5 runs (126 to 148 atoms): 457 to 2,214 s each on 16 vCPUs (AMD EPYC, Intel Xeon).", "r²SCAN+rVV10 force constants by finite differences in our DFT code, 2 runs (8 to 22 atoms): 143 to 254 s each on 8 vCPUs (AMD EPYC, Intel Xeon)."]}